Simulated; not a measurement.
{"formula": "Sr2Cu(PO4)2", "space_group": "C2/m", "property": "magnetic ground state among collinear orders", "method": {"name": "r²SCAN", "program": "dft", "known_error": "On insulators without a U in our tests, it told rightly whether a magnet has a net moment or is an antiferromagnet in 124 of 135, missed measured ordered moments by 0.4 μB on average, and gave an order to 9 of 22 that really have none."}, "notes": ["The moments are spins alone, and a site's is that within a sphere whose radius is about 0.4 of its atom's shortest bond.", "A label such as O3 counts that element's sites, in the structure's order."], "caution": "Some of these results are doubtful; see the notes after them.", "structure": {"cell": {"a": 11.536, "b": 5.081, "c": 6.579, "beta": 106.51}, "sites": [["Sr", "4i", 0.3286, 0, 0.2837], ["Cu", "2a", 0, 0, 0], ["P", "4i", 0.3576, 0, 0.7913], ["O", "4i", 0.2289, 0, 0.6401], ["O", "4i", 0.451, 0, 0.6695], ["O", "8j", 0.1301, 0.2546, 0.0612]], "relaxed_in": "r²SCAN", "starting_structure": "a calculated one from the Materials Project"}, "values": {"magnetic_order": "antiferromagnetic", "kind_of_order_is_decided_in_this_method": true, "net_moment_μB_per_formula_unit": 0.0, "site_moments_μB": {"Cu": [0.68, -0.68], "O3": [0.05, -0.05]}, "list_of_orders": [{"order": "spins opposed in all of the Cu–Cu pairs at 5.08 Å, half at 6.30 Å and all at 6.58 Å", "energy_meV_per_magnetic_atom": -16.0}, {"order": "the ground state's order (spins opposed in all of the Cu–Cu pairs at 5.08 Å, half at 6.30 Å and none at 6.58 Å)", "energy_meV_per_magnetic_atom": -16.0}, {"order": "spins opposed in none of the Cu–Cu pairs at 5.08 Å, all at 6.30 Å and none at 6.58 Å", "energy_meV_per_magnetic_atom": -0.3}, {"order": "spins opposed in none of the Cu–Cu pairs at 5.08 Å, all at 6.30 Å and all at 6.58 Å", "energy_meV_per_magnetic_atom": -0.3}, {"order": "parallel spins", "energy_meV_per_magnetic_atom": 0}]}, "ground_state": {"method": "r²SCAN", "program": "dft", "energy_above_hull_meV_per_atom": 0}, "notes_on_the_results": {"notes": ["By their coarse meshes of k-points, the list's energies can be several meV off.", "Spins are opposed in all of the Cu–Cu pairs at 5.08 Å and in half at 6.30 Å. The spins form alternating (110) layers, 4.6 Å apart.", "This is the lowest state found from seven collinear starts. The list's distances and energies, per Cu, are from rougher runs with fewer k-points, on the structure relaxed from parallel spins. With the full k-points, and relaxed only where that promised a gain, this state lies 16.0 meV per Cu below parallel spins. The list leaves out further states, from 0.0 up.", "Without a U, the gap in r²SCAN of a compound with moments on an open d shell can be several times too narrow."]}}